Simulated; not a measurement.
{"formula": "SrBi2O3(TeO3)", "space_group": "R3", "property": "elastic stiffness", "method": {"name": "r²SCAN, from the stresses under strains of about 1% with the atoms relaxed, at 0 K", "program": "dft", "known_error": "In our tests of r²SCAN on semiconductors and insulators without moments, the bulk modulus was typically 6% from the measured one (167 crystals), and the shear modulus 4%, mostly too high (57)."}, "notes": ["The constants are the independent ones, in Voigt's notation, with x along a and y in the plane of a and b.", "The first three moduli are a polycrystal's, as Hill's means of Reuss's and Voigt's bounds, and they give the sound speeds and the Debye temperature. The hydrostatic bulk modulus is a single crystal's, in the limit of zero pressure. The minimum conductivity is Cahill's estimate of what vibrations alone would carry in the same solid fully disordered, at high temperature, and isn't the crystal's.", "An elastically stable crystal can still have unstable vibrations.", "The values leave out spin–orbit coupling.", "The remaining notes are on the crystal's structure and ground state.", "With spin–orbit coupling a gap in r²SCAN is usually too narrow, so it needn't be nearer the real one than the gap without."], "caution": "Some of these results are doubtful; see the notes after them.", "values": {"bulk_modulus_GPa": 31.2, "shear_modulus_GPa": 16.7, "young_modulus_GPa": 42.5, "poisson_ratio": 0.27, "elastically_stable": true, "elastic_constants_GPa": {"C11": 90.4, "C12": 57.6, "C13": 17.3, "C33": 19.7, "C44": 26.5, "C14": -7.3, "C15": 9.7}, "density_g_per_cm3": 6.92, "hydrostatic_bulk_modulus_GPa": 19.5, "bulk_modulus_bounds_GPa": [19.5, 42.8], "shear_modulus_bounds_GPa": [12.3, 21.1], "universal_anisotropy_index": 4.8, "bulk_over_shear_modulus": 1.87, "young_moduli_along_x_y_z_GPa": [36.6, 36.6, 15.7], "linear_compressibilities_along_x_y_z_per_TPa": [1.04, 1.04, 48.9], "longitudinal_sound_speed_km_per_s": 2.78, "transverse_sound_speed_km_per_s": 1.55, "mean_sound_speed_km_per_s": 1.73, "debye_temperature_K": 198, "minimum_lattice_thermal_conductivity_W_per_m_K": 0.49}, "structure": {"cell": {"a": 6.226, "c": 15.644}, "sites": [["Sr", "3a", 0, 0, 0], ["Bi", "3a", 0, 0, 0.2135], ["Bi", "3a", 0, 0, 0.745], ["Te", "3a", 0, 0, 0.5321], ["O", "9b", 0.0258, 0.7615, 0.6013], ["O", "9b", 0.0917, 0.3713, 0.7925]], "relaxed_in": "r²SCAN", "starting_structure": "a calculated one from the Alexandria database"}, "ground_state": {"method": "r²SCAN", "program": "dft", "energy_above_hull_meV_per_atom": 106, "magnetic_order": "none"}, "notes_on_the_results": {"notes": ["The crystal is so anisotropic that its polycrystal's moduli are only a rough guide.", "The remaining notes are on the crystal's structure and ground state.", "Without spin–orbit coupling, a wide gap in r²SCAN of an oxide of Bi is typically within about 10% of the measured edge of absorption."]}, "run_times": {"this_property": ["r²SCAN relaxation in a fixed cell for the elastic constants, 5 runs (10 atoms, 5×5×5 k-mesh): from 9 s (1 step) to 43 s (6 steps) on 16 vCPUs, summing to 2.1 min."]}}